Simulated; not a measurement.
{"formula": "HgC4N2H4Cl2", "space_group": "Imma", "property": "Bader charges", "method": {"name": "r²SCAN+rVV10, with Bader's analysis of the density", "program": "our DFT code", "known_error": "In our tests on over 100 crystals, our DFT code's and VASP's mean charges of an element differed by 0.01 e in the median, and by about 0.3 e at most, in perchlorates, where our DFT code's match a calculation with all the electrons."}, "notes": ["Sites are numbered by element in the order of the structure's list, and are given only where an element's atoms differ by 0.05 e or more.", "A Bader charge is not an oxidation state: in a salt it's usually smaller, and in an alloy it also counts how the atoms share the space.", "Our own script averages the atoms' charges, and gives any maximum of the density on a bond between two like atoms of a non-metal or metalloid to those atoms.", "The values leave out spin–orbit coupling.", "The remaining notes are on the crystal's structure and ground state.", "Another structure of this formula may hold other molecules, as an isomer does, and then isn't a form of the same compound.", "The gap in r²SCAN+rVV10 is typically 20 to 30% too narrow, by our tests."], "caution": "The crystal's structure or ground state is in some doubt; see the notes after the results.", "structure": {"cell": {"a": 7.142, "b": 7.239, "c": 12.899}, "sites": [["Hg", "4c", 0.25, 0.25, 0.25], ["C", "8i", 0.0964, 0.25, 0.5979], ["C", "8i", 0.1868, 0.25, 0.5022], ["N", "8i", 0.0923, 0.25, 0.4137], ["H", "8i", 0.1769, 0.25, 0.6688], ["H", "8i", 0.1622, 0.25, 0.0052], ["Cl", "8h", 0, 0.0044, 0.1749]], "relaxed_in": "r²SCAN+rVV10", "starting_structure": "a measured one from the Crystallography Open Database"}, "values": {"mean_charges_e": {"Hg": 0.97, "C": 0.28, "N": -0.72, "H": 0.14, "Cl": -0.6}, "charges_of_unlike_sites_e": {"C1": 0.01, "C2": 0.54}, "mean_basin_volumes_Å3": {"Hg": 19.2, "C": 10.4, "N": 12.1, "H": 5.5, "Cl": 29.9}}, "ground_state": {"method": "r²SCAN+rVV10", "program": "our DFT code", "energy_above_hull_meV_per_atom": 312, "magnetic_order": "none"}, "notes_on_the_results": {"notes": ["The remaining notes are on the crystal's structure and ground state.", "Its volume ends 5% smaller than in the measured structure from which it began. The calculation leaves out thermal and zero-point expansion.", "Another structure of this formula, a measured one (COD 2203719) in space group C2/m, lies 53 meV per atom below the crystal."]}, "run_times": {"this_property": ["Our DFT code, r²SCAN+rVV10 single point with Bader charges (26 atoms, 135 k-points): 16 s on 16 vCPUs (AMD EPYC)."]}}